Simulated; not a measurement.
{"formula": "Cu2Au5Zn5", "space_group": "C2/m", "property": "electric field gradients and quadrupole couplings", "method": {"name": "r²SCAN", "program": "dft", "known_error": "These runs use's own PAW data, which differ from the ground state's."}, "notes": ["The gradients are for atoms at rest. Vzz is the tensor's principal value of largest size. A coupling is the size of eQVzz/h, for the isotope's tabulated quadrupole moment Q (Stone, IAEA, INDC(NDS)-0833, 2021). A site's number counts its element's sites in the structure's order.", "Spin–orbit coupling is left out, which can move the gradients at and beside Au. In our tests it moved some heavy elements' by next to nothing, and Bi's in Bi₂Se₃ by over half."], "caution": "Some of these results are doubtful; see the notes after them.", "values": {"sites": {"Cu": {"Vzz_1e21_V_per_m2": -1.57, "asymmetry": 0.73, "isotope": "63Cu", "quadrupole_coupling_size_MHz": 8.36, "highest_NQR_line_MHz": 4.53}, "Au1": {"Vzz_1e21_V_per_m2": 10.8, "asymmetry": 0.69, "Vzz_axis": "along b", "isotope": "197Au", "quadrupole_coupling_size_MHz": 143, "highest_NQR_line_MHz": 77.1}, "Au2": {"Vzz_1e21_V_per_m2": 11.4, "asymmetry": 0.37, "Vzz_axis": "along b", "isotope": "197Au", "quadrupole_coupling_size_MHz": 150, "highest_NQR_line_MHz": 76.8}, "Au3": {"Vzz_1e21_V_per_m2": -8.64, "asymmetry": 0.76, "Vzz_axis": "at 42° to its shortest bond (to Zn)", "isotope": "197Au", "quadrupole_coupling_size_MHz": 114, "highest_NQR_line_MHz": 62.4}, "Zn1": {"Vzz_1e21_V_per_m2": 1.12, "asymmetry": 0.96, "isotope": "67Zn", "quadrupole_coupling_size_MHz": 3.31, "highest_NQR_line_MHz": 0.882}, "Zn2": {"Vzz_1e21_V_per_m2": 1.53, "asymmetry": 0.74, "isotope": "67Zn", "quadrupole_coupling_size_MHz": 4.5, "highest_NQR_line_MHz": 1.24}, "Zn3": {"Vzz_1e21_V_per_m2": -1.23, "asymmetry": 0.16, "isotope": "67Zn", "quadrupole_coupling_size_MHz": 3.61, "highest_NQR_line_MHz": 1.08}}}, "structure": {"cell": {"a": 12.481, "b": 3.553, "c": 9.272, "beta": 119}, "sites": [["Cu", "4i", 0.3258, 0, 0.9937], ["Au", "2a", 0, 0, 0], ["Au", "4i", 0.0828, 0, 0.7582], ["Au", "4i", 0.1682, 0, 0.5181], ["Zn", "2d", 0, 0.5, 0.5], ["Zn", "4i", 0.2464, 0, 0.2257], ["Zn", "4i", 0.4127, 0, 0.7489]], "relaxed_in": "r²SCAN", "starting_structure": "a calculated one from the Alexandria database"}, "ground_state": {"method": "r²SCAN", "program": "dft", "energy_above_hull_meV_per_atom": 24, "magnetic_order": "none"}, "notes_on_the_results": {"notes": ["At Au1, a coarser mesh of k-points changes the gradient by 6%.", "By Löwdin's projections in the DFT code, Au1's d orbitals hold 9.76 electrons, and dxy + dx²−y² − (dxz + dyz)/2 − dz² is −0.02, with z along the axis of Vzz; Au2's d orbitals hold 9.77 electrons, and dxy + dx²−y² − (dxz + dyz)/2 − dz² is −0.01, with z along the axis of Vzz; Au3's d orbitals hold 9.78 electrons, and dxy + dx²−y² − (dxz + dyz)/2 − dz² is +0.01, with z along the axis of Vzz. These counts move charge from anions to cations, so they compare only between sites with like neighbours, and to about 0.03 electron. A positive imbalance makes Vzz more positive, but uneven p orbitals, which aren't counted, often outweigh it.", "The gradient at Au1, Au2 and Au3 is less sure than the known error says. Those of linear gold(I) were 11 to 38% too small, and those of square-planar gold(III) up to 1.9 mm/s off, most of all where the measured one is near zero.", "At Cu, Zn1, Zn2 and Zn3, a coarser mesh of k-points may change the gradient by up to a quarter, or by 0.04 × 10²¹ V/m² where it is small.", "Where the asymmetry is near 1, Vzz's sign and axis say little."]}, "run_times": {"this_property": ["r²SCAN single point with electric field gradients (12 atoms, 1,080 k-points): 39 s on 16 vCPUs (Intel Xeon).", "r²SCAN single point with electric field gradients on a coarser k-mesh as a check (12 atoms, 480 k-points): 45 s on 4 vCPUs (Intel Xeon).", "r²SCAN single point (12 atoms, 525 k-points): 33 s on 16 vCPUs (Intel Xeon).", "Together these used 22 vCPU-minutes."]}}